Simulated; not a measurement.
{"formula": "InGaO3", "space_group": "P6_3/mmc", "property": "an insulator's quasiparticle gap, with spin–orbit coupling", "method": {"name": "G₀W₀ with spin–orbit coupling, starting from the crystal as relaxed in r²SCAN", "program": "dft", "run_in": "G₀W₀ with spin–orbit coupling", "as_run": ["G₀W₀ from r²SCAN, by the DFT code, on the structure that r²SCAN relaxed in the DFT code, with the screening's full dependence on frequency and without phonons. Each band edge is then moved as spin–orbit coupling moves it in r²SCAN."], "by_quantity": ["band gap, least direct gap: G₀W₀ from r²SCAN, plus r²SCAN's shift by spin–orbit coupling"], "in_general": "One step of many-body perturbation theory corrects the band edges, usually r²SCAN's. With elements beyond Ni, each then moves as spin–orbit coupling moves it in r²SCAN. Excitons and phonons are left out. On 23 heavy-atom crystals it missed measured gaps by 0.2 eV on average and 0.9 at worst, mostly too wide. Beyond those, CsF's was 0.8 too narrow. Copper's filled d levels make gaps about 1 eV too narrow, probably partly because our basis is incomplete. The DFT code calculates the quasiparticle levels, and r²SCAN's with and without the coupling. Our own scripts extrapolate the first in plane waves and k-points, interpolate them onto the crystal's denser bands, and add the coupling's effect.", "caveats": ["No parameter was fitted to measurement, but r²SCAN is G₀W₀'s usual start here because it came nearest to measured gaps in tests, which may have included this crystal."]}, "notes": ["G₀W₀ from r²SCAN, by the DFT code, on the structure that r²SCAN relaxed in the DFT code, with the screening's full dependence on frequency and without phonons. Each band edge is then moved as spin–orbit coupling moves it in r²SCAN."], "caution": "Some of these results are doubtful; see the notes after them.", "values": {"band_gap_by_G₀W₀_plus_r²SCAN's_shift_by_spin–orbit_coupling_in_eV": 3.65, "least_direct_gap_by_G₀W₀_plus_r²SCAN's_shift_by_spin–orbit_coupling_in_eV": 3.94, "excess_of_the_least_direct_gap_over_the_band_gap_by_G₀W₀_plus_r²SCAN's_shift_by_spin–orbit_coupling_in_eV": 0.29}, "structure": {"cell": {"a": 3.321, "c": 12.045}, "sites": [["In", "2a", 0, 0, 0], ["Ga", "2c", "1/3", "2/3", 0.25], ["O", "2b", 0, 0, 0.25], ["O", "4f", "1/3", "2/3", 0.0875]], "relaxed_in": "r²SCAN", "starting_structure": "a measured one from the Crystallography Open Database"}, "notes_on_the_results": {"notes": ["Band gap in G₀W₀, with spin–orbit coupling: 3.65 eV, indirect, from a point near k = (0.22, 0.02, 0) to Γ. The least direct gap is 3.94 eV, at Γ. Here k is in the reciprocal axes of the conventional cell. Without the coupling the band gap is 3.65 eV. The steps and the error that follow are of that gap.", "In r²SCAN, G₀W₀'s two edge states lie 2.22 eV apart. With bare exact exchange in place of r²SCAN's exchange and correlation they would lie 11.3 eV apart, so screening takes back 7.7 eV. The quasiparticles' weights Z are 0.77 at the top and 0.84 at the bottom.", "Convergence: 128 k-points, with the screening and the empty bands cut off at 100 eV, give an unconverged 3.23 eV. Extrapolating the mesh, from 72 and 128 points, changes that by 0.00 eV. Extrapolating the basis, by runs with harder PAW files and cutoffs of up to 260 eV on a coarser mesh, and by a remainder that is fitted to higher cutoffs in small cells, changes it by +0.41 eV. An edge lies between the mesh's points, where the correction is interpolated. The numerical error is about ±0.08 eV, mostly from the basis."], "on_the_method": {"caveats": ["An edge lies between the mesh's points, where the correction is interpolated. The numerical error is about ±0.08 eV, mostly from the basis."], "uncertainty_of_the_calculation": {"band gap": "0.08 eV"}}}, "run_times": {"this_calculation": ["G₀W₀@r²SCAN quasiparticle energies with their ground state, 5 runs (10 atoms): from 9 s (12 k-points, 305 bands, 100 eV screening cutoff) to 65 s (12 k-points, 1,155 bands, 260 eV screening cutoff) on 4 vCPUs, summing to 2.5 min.", "G₀W₀@r²SCAN quasiparticle energies with their ground state (10 atoms, 128 k-points, 305 bands, 100 eV screening cutoff): 14 s on 16 vCPUs (AMD EPYC).", "r²SCAN single point with band energies, 2 runs (10 atoms, 98 k-points): 3 s (bands at 1 k-point) and 11 s (bands at 26 k-points) on 4 vCPUs (AMD EPYC).", "r²SCAN+SOC single point with band energies (10 atoms, 98 k-points, with a search for the band edges over many further k-points): 9 s on 4 vCPUs (Intel Xeon 6975P-C).", "Together these used 15 vCPU-minutes."]}}